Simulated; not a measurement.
{"formula": "Fe3B7O13Cl", "space_group": "R3c", "property": "electric field gradients and quadrupole couplings", "method": {"name": "r²SCAN+U (U = 2.5 eV on Fe)", "program": "dft", "known_error": "In our tests on 74 crystals, none a known magnet or with a U, 83 quadrupole couplings lay typically 10% from the measured ones, but small ones can be far off, and in four salts with nearly degenerate d orbitals Fe's Mössbauer splittings were mostly 1.6 to 3 times too large."}, "notes": ["The gradients are for atoms at rest. Vzz is the tensor's principal value of largest size. A coupling is the size of eQVzz/h, for the isotope's tabulated quadrupole moment Q (Stone, IAEA, INDC(NDS)-0833, 2021). A site's number counts its element's sites in the structure's order.", "The gradients are those of the magnetic state, whose order, uneven filling of the orbitals or slight distortion can give a site a gradient or an asymmetry that the structure's symmetry forbids. Where it makes a site's atoms differ, the largest is given. An NQR line leaves out the hyperfine field of that order, which would split it.", "The remaining notes are on the crystal's structure and ground state.", "In our tests on oxides, the gap in r²SCAN with a U missed measured ones by 0.5 eV on average, and was about as often too wide as too narrow.", "r²SCAN+U can choose the wrong magnetic order, or give one to a crystal that really has none.", "With a U, an order of the d orbitals can distort a crystal far more than it really does."], "caution": "Some of these results are doubtful; see the notes after them.", "structure": {"cell": {"a": 8.64, "c": 21.052}, "sites": [["Fe", "18b", 0.0382, 0.5184, 0], ["B", "6a", 0, 0, 0.1095], ["B", "18b", 0.0051, 0.501, 0.2558], ["B", "18b", 0.0997, 0.2023, 0.4773], ["O", "6a", 0, 0, 0.493], ["O", "18b", 0.0009, 0.1592, 0.6121], ["O", "18b", 0.0231, 0.2246, 0.9185], ["O", "18b", 0.0304, 0.4443, 0.6943], ["O", "18b", 0.0752, 0.3786, 0.1354], ["Cl", "6a", 0, 0, 0.2738]], "relaxed_in": "r²SCAN+U (U = 2.5 eV on Fe)", "starting_structure": "a calculated one from the Materials Cloud three-dimensional crystals database, as copied in the data set Massive Atomic Diversity"}, "values": {"sites": {"Fe": {"Vzz_1e21_V_per_m2": 16.7, "asymmetry": 0.62}, "B1": {"Vzz_1e21_V_per_m2": 2.66, "asymmetry": 0.0, "isotope": "11B", "quadrupole_coupling_size_MHz": 2.61, "highest_NQR_line_MHz": 1.31}, "B2": {"Vzz_1e21_V_per_m2": 0.51, "asymmetry": 0.71, "isotope": "11B", "quadrupole_coupling_size_MHz": 0.501, "highest_NQR_line_MHz": 0.271}, "B3": {"Vzz_1e21_V_per_m2": 0.65, "asymmetry": 0.42, "isotope": "11B", "quadrupole_coupling_size_MHz": 0.636, "highest_NQR_line_MHz": 0.327}, "O1": {"Vzz_1e21_V_per_m2": -10.6, "asymmetry": 0.0, "isotope": "17O", "quadrupole_coupling_size_MHz": 6.57, "highest_NQR_line_MHz": 1.97}, "O2": {"Vzz_1e21_V_per_m2": -8.03, "asymmetry": 0.81, "isotope": "17O", "quadrupole_coupling_size_MHz": 4.97, "highest_NQR_line_MHz": 1.36}, "O3": {"Vzz_1e21_V_per_m2": -9.31, "asymmetry": 0.51, "isotope": "17O", "quadrupole_coupling_size_MHz": 5.76, "highest_NQR_line_MHz": 1.65}, "O4": {"Vzz_1e21_V_per_m2": -9.79, "asymmetry": 0.76, "isotope": "17O", "quadrupole_coupling_size_MHz": 6.06, "highest_NQR_line_MHz": 1.67}, "O5": {"Vzz_1e21_V_per_m2": -9.87, "asymmetry": 0.65, "isotope": "17O", "quadrupole_coupling_size_MHz": 6.11, "highest_NQR_line_MHz": 1.71}, "Cl": {"Vzz_1e21_V_per_m2": -1.4, "asymmetry": 0.0, "Vzz_axis": "along c", "isotope": "35Cl", "quadrupole_coupling_size_MHz": 2.76, "highest_NQR_line_MHz": 1.38}}}, "ground_state": {"method": "r²SCAN+U", "program": "dft", "energy_above_hull_meV_per_atom": 0, "magnetic_order": "antiferromagnetic"}, "notes_on_the_results": {"notes": ["By Löwdin's projections, Cl's p orbital along the axis of Vzz holds 1.90 electrons, and the two across it 1.87 each on average. These counts move charge from anions to cations, so they compare only between sites with like neighbours, and to about 0.03 electron. In our tests an imbalance of under 0.2 electron followed the gradient poorly.", "Where the asymmetry is near 1, Vzz's sign and axis say little.", "The remaining notes are on the crystal's structure and ground state.", "The crystal's relaxation moved far from the starting structure.", "The crystal's relaxation began in space group F-43c with 48 atoms in the primitive cell, and didn't keep that symmetry.", "The electrons with a U may settle in several states, and this is the lowest that a search found in this cell."]}, "run_times": {"this_property": ["r²SCAN+U single point with electric field gradients (48 atoms, 108 k-points, spin-polarised): 83 s on 16 vCPUs (AMD EPYC).", "r²SCAN+U single point (48 atoms, 108 k-points, spin-polarised): 95 s on 16 vCPUs (AMD EPYC).", "Together these used 47 vCPU-minutes."]}}